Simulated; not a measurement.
{"title": "On CoCl₂(10-14), one Co atom takes 2 C₂H₅ in exchange for the surface's halide", "sort": "ligand exchange", "process": "A model of a step in thermal atomic layer etching. Materials and reagents are varied systematically, so this pair needn't be a known or workable etch.", "surface": "CoCl₂(10-14). The reacting atom is one of the top Co atoms, chosen for its low coordination. It starts with 5 Cl as neighbours, of which no Cl is terminal.", "notation": "Each energy is that of its equation's right side less the left, so it's negative where energy is released. What isn't in square brackets is a gas.", "series": [{"series": "On chlorides, heavier halides and chlorinated surfaces, a metal atom takes 2 C₂H₅ in exchange for the surface's halide", "what_changes": "the surface", "here": "CoCl₂(10-14)"}, {"series": "On the (10-14) face of a dichloride of the CdCl₂ type, a metal atom takes 2 C₂H₅ in exchange for the surface's halide", "what_changes": "the compound", "here": "CoCl₂"}, {"series": "On CoCl₂(10-14), one Co atom takes 2 of an anionic ligand in exchange for the surface's halide", "what_changes": "the ligand", "here": "C₂H₅"}, {"series": "On CoCl₂(10-14), one Co atom takes one C₂H₅ after another", "what_changes": "their number", "here": 2}, {"series": "On chlorides, heavier halides and chlorinated surfaces, a metal atom takes as many C₂H₅ as its valence", "what_changes": "the surface", "here": "CoCl₂(10-14)"}], "method": {"slab": "The slab was cut from the crystal, at r²SCAN+rVV10's lattice, as a stoichiometric and nonpolar one whose ending the learned potential PET-MAD chose. Both its sides were relaxed in r²SCAN+rVV10 before its lowest atoms were held. Its ions start in high spin, all parallel. The searches for lower electronic states keep that order, and no Hubbard U is used. For this record DFT relaxed all but the 18 held atoms of the slab's 72 (Co₂₄Cl₄₈), in a periodic cell of 12.70 by 12.70 Å at 67° (1.49 nm²) that is 27.5 Å high.", "dft": "Plane-wave PAW DFT in our DFT code, with a cutoff of 570 eV (around which the plane waves fade out), the Γ point alone, Gaussian smearing of 0.02 eV and a dipole correction. Each gas is one molecule in a box, at the same cutoff. Structures were converged on r²SCAN+rVV10's own forces, to 0.03 eV/Å unless a doubt says otherwise, by our optimiser, in which a learned potential only chooses the next point. Each energy is then a single point with a search for lower electronic states, magnetic ones included. The values in HSE06-D3(BJ), rev-vdW-DF2, RPBE and ωB97M-V are such single points on r²SCAN+rVV10's structures, and not those methods' own minima or saddles. RPBE has no dispersion term, so can put a state that dispersion binds, as it does a large adsorbed molecule, far too high.", "search": "Each changed surface was searched with the potential PET-MAD-S 1.6, learned from r²SCAN without spin, with D3(BJ) added, in 336 to 576 relaxations from random starts, short hot dynamics, ligands placed anew and hops of anions. That potential was shown Mg in place of Co, and Zn for the reacting atom, and in a second search Co itself there, for low spin. The lowest forms were then annealed and ranked again by a second learned potential, for further starts. Only forms in which every ligand is whole and bonded to the reacting atom, and no other metal atom has moved by over 1.6 Å, were counted. Those counts include a deeper search, from new starts and with more moves of anions, for the surface with 2 C₂H₅ on its Co atom and 2 Cl fewer and the surface without its Co atom and 2 Cl. The vacancy was also searched without the limit on moves, which gained 0.1 eV at most. Molecules' shapes and spins were searched with the learned potential OrbMol-v2. DFT relaxed the lowest one or few of each, and its own lowest is given. A lower form may exist.", "crystal": "The bulk crystal is CoCl₂ in the space group R-3m, relaxed in r²SCAN+rVV10, with a 7×7×7 mesh of k-points. It starts as a ferromagnet, and its largest moment in μB ends at 2.7 in HSE06-D3(BJ), 2.5 in RPBE, 2.5 in rev-vdW-DF2, 2.6 in r²SCAN+rVV10 and 2.7 in ωB97M-V."}, "known_errors": ["This sort missed our check against the temperatures at which chlorosilanes and TiCl₄ begin to etch fluoride powders, which tests only an order. Over 17 cases, the energy of an atom's whole removal from one flat face in r²SCAN+rVV10 put 28 of 38 like pairs (74%) in the measured order, where the mark was 75% and chance gives 50%. Those cases rest on seven slabs, and no other ligand or sort of surface was tested.", "A search with twice the effort and another seed led DFT to a form of one of the changed surfaces over 0.1 eV lower in 11 of 46 repeated cases (by up to 1.33 eV). Those repeats were made without any deeper search. On halides, slabs with 1.5 to 2.1 times the atoms changed 12 cases' energies by 0.076 eV on average (2.1% of their mean size), and by at most 0.22. VASP, on the same structures and where it found the same total moments, changed 26 cases' energies by 0.035 eV on average (1.3% of their mean size), and by at most 0.18. A finer k-mesh changed 24 cases' energies by 0.007 eV on average (0.2% of their mean size), and by at most 0.08.", "With two or more ligands on the atom, one search alone can miss a far lower form. ", "Molecules and crystals passed our check of the changes between like cases, against measured or tabulated enthalpies, which include the vibrations that these energies lack. r²SCAN+rVV10's mean errors, with their shares of the enthalpies' mean size, were 0.17 eV (5%) for 19 sublimations of halides, 0.10 eV (9%) for 13 gaseous dimers and adducts, 0.31 eV (33%) for 9 gas reactions that each exchange two to four F for Cl (half of it from InF₃ alone) and 0.33 eV (35%) for 4 reactions that form gaseous acetylacetonates. In the first two groups its values mostly lie above the enthalpies. On r²SCAN+rVV10's structures the four shares were 4, 8, 50 and 52% in HSE06-D3(BJ); 11, 10, 39 and 46% in rev-vdW-DF2; 43, 42, 41 and 53% in RPBE; 4, 5, 35 and 24% in ωB97M-V.", "Energies are electronic ones, extrapolated to no smearing, with no zero-point, thermal or entropy terms and no spin–orbit coupling. They hold for this slab and coverage, and the slab's size wasn't varied for this case.", "These are differences between minima. No barrier was calculated, nor any decomposition of the ligands, and each gas is the one written molecule, though some would condense or form larger ones."], "doubts": ["Some of these results are doubtful; see the notes after them."], "values": [{"quantity": "energy to take up the last ligand from its acid", "definition": "[the surface with 1 C₂H₅ on its Co atom and 1 Cl fewer] + C₂H₆ → [the surface with 2 C₂H₅ on its Co atom and 2 Cl fewer] + HCl", "eV": {"r²SCAN+rVV10": 1.81, "HSE06-D3(BJ)": 2.1, "rev-vdW-DF2": 1.59, "RPBE": 1.82}, "agreement": "The 3 methods with dispersion agree on the sign, and span 0.51 eV, or 28% of r²SCAN+rVV10's value. RPBE, without dispersion, has the same sign as r²SCAN+rVV10."}, {"quantity": "energy for the atom to leave with its ligands", "definition": "[the surface with 2 C₂H₅ on its Co atom and 2 Cl fewer] → [the surface without its Co atom and 2 Cl] + Co(C₂H₅)₂", "eV": {"r²SCAN+rVV10": 2.41, "HSE06-D3(BJ)": 1.9, "rev-vdW-DF2": 2.4, "RPBE": 0.88}, "agreement": "The 3 methods with dispersion agree on the sign, and span 0.51 eV, or 21% of r²SCAN+rVV10's value. RPBE, without dispersion, has the same sign as r²SCAN+rVV10."}, {"quantity": "energy for the atom to leave as its plain halide", "definition": "[the starting surface] → [the surface without its Co atom and 2 Cl] + CoCl₂", "eV": {"r²SCAN+rVV10": 2.85, "HSE06-D3(BJ)": 3.03, "rev-vdW-DF2": 2.12, "RPBE": 0.88, "ωB97M-V": 3.11}, "agreement": "The 4 methods with dispersion agree on the sign, and span 0.99 eV, or 35% of r²SCAN+rVV10's value. RPBE, without dispersion, has the same sign as r²SCAN+rVV10."}, {"quantity": "energy of the whole removal from this site", "definition": "[the starting surface] + 2 C₂H₆ → [the surface without its Co atom and 2 Cl] + Co(C₂H₅)₂ + 2 HCl", "eV": {"r²SCAN+rVV10": 6.64, "HSE06-D3(BJ)": 7.27, "rev-vdW-DF2": 5.34, "RPBE": 4.46, "ωB97M-V": 7.41}, "agreement": "The 4 methods with dispersion agree on the sign, and span 2.07 eV, or 31% of r²SCAN+rVV10's value. RPBE, without dispersion, has the same sign as r²SCAN+rVV10."}, {"quantity": "energy of the whole removal from the bulk crystal", "definition": "[one Co atom's share of the bulk crystal] + 2 C₂H₆ → Co(C₂H₅)₂ + 2 HCl", "eV": {"r²SCAN+rVV10": 6.1, "HSE06-D3(BJ)": 6.59, "rev-vdW-DF2": 5.11, "RPBE": 4.36, "ωB97M-V": 6.68}, "agreement": "The 4 methods with dispersion agree on the sign, and span 1.57 eV, or 26% of r²SCAN+rVV10's value. RPBE, without dispersion, has the same sign as r²SCAN+rVV10."}], "notes": ["For the surface with 1 C₂H₅ on its Co atom and 1 Cl fewer, a form whose total moment is 2 μB larger lies only 0.06 eV higher in r²SCAN+rVV10. The other methods didn't calculate it.", "For Co(C₂H₅)₂, a form whose total moment is 2 μB larger lies only 0.25 eV higher in r²SCAN+rVV10. The other methods didn't calculate it.", "HSE06-D3(BJ)'s values are less sure, since the program warned of the starting surface, the surface with 1 C₂H₅ on its Co atom and 1 Cl fewer, the surface with 2 C₂H₅ on its Co atom and 2 Cl fewer and the surface without its Co atom and 2 Cl (dispersion reference change, unconfirmed state).", "D3's coefficients for Co switch near these structures, by a step of about 0.05 eV for each such atom, so HSE06-D3(BJ)'s values, and any that build on them, are less sure."], "states": {"about": "All of these are r²SCAN+rVV10's, unless a key names another method. An atom's number is its place in the cell, and a bonded neighbour is any atom within about 1.3 times the sum of the covalent radii. Atoms' moments are Hirshfeld's. A slab's gap and edges are those of the whole thin slab at its k-points, surface states and underside included, so they aren't the material's own. Where a molecule has no bound empty level, its LUMO is a state of its box. The dipole is the whole cell's, and is positive where its positive end is on top. Numbers differ from state to state. Positions are those of the reacting atom, its ligands and their bonded neighbours, or of the atoms around a vacancy, with the vacuum along +z.", "each": [{"state": "the starting surface", "formula": "Co₂₄Cl₄₈", "bonded_neighbours_Å": {"Co15": "Cl63 2.32, Cl62 2.32, Cl44 2.35, Cl60 2.49, Cl45 2.49"}, "bonds_that_tie_it_to_the_surface_Å": {"Co15": [2.32, 2.32, 2.35, 2.49, 2.49]}, "bader_charges_e": {"Co15": 1.21}, "moments_muB": {"cell": 72.0, "Co15": 2.64, "sizes on the other Co": "2.62 to 2.64"}, "gap_eV": {"r²SCAN+rVV10": 1.56, "HSE06-D3(BJ)": 3.9}, "band_edges_from_the_vacuum_eV": {"r²SCAN+rVV10": {"highest_filled": -6.66, "lowest_empty": -5.1}, "HSE06-D3(BJ)": {"highest_filled": -7.62, "lowest_empty": -3.72}}, "dipole_e_Å": 0.01, "positions_Å": "Co15 14.56 9.95 13.64; Cl44 14.70 9.74 11.30; Cl45 14.06 7.51 13.74; Cl60 17.00 9.46 13.74; Cl62 15.25 12.11 14.14; Cl63 12.31 10.15 14.15"}, {"state": "the surface with 1 C₂H₅ on its Co atom and 1 Cl fewer", "formula": "Co₂₄C₂H₅Cl₄₇", "other_starts_relaxed_by_dft_lie_higher_by_eV": [0.0, 0.06, 0.09, 0.09, 0.22, 0.29], "bonded_neighbours_Å": {"Co15": "C72 1.96, Cl62 2.26, Cl44 2.34, Cl45 2.35, Cl60 2.48"}, "bonds_that_tie_it_to_the_surface_Å": {"Co15": [2.26, 2.34, 2.35, 2.48]}, "ligands'_bonds_to_metal_atoms_Å": ["C₂H₅: C72–Co15 1.96"], "rise_from_its_starting_place_Å": 0.06, "bader_charges_e": {"Co15": 1.05, "C72": -0.15, "sum over the ligands": -0.03}, "moments_muB": {"cell": 70.0, "Co15": 1.89, "C72": -0.19, "sizes on the other Co": "2.42 to 2.64"}, "gap_eV": {"r²SCAN+rVV10": 0.19, "HSE06-D3(BJ)": 1.66}, "dipole_e_Å": 0.33}, {"state": "the surface with 2 C₂H₅ on its Co atom and 2 Cl fewer", "formula": "Co₂₄C₄H₁₀Cl₄₆", "other_starts_relaxed_by_dft_lie_higher_by_eV": [0.0, 0.09, 0.21, 0.34, 0.36, 0.42, 0.66], "bonded_neighbours_Å": {"Co15": "C78 1.94, C71 1.96, Cl44 2.42, Cl45 2.51, Cl59 2.59"}, "bonds_that_tie_it_to_the_surface_Å": {"Co15": [2.42, 2.51, 2.59]}, "ligands'_bonds_to_metal_atoms_Å": ["C₂H₅: C71–Co15 1.96", "C₂H₅: C78–Co15 1.94"], "rise_from_its_starting_place_Å": 0.08, "bader_charges_e": {"Co15": 0.98, "C71": -0.19, "C78": -0.18, "sum over the ligands": -0.29}, "moments_muB": {"cell": 70.0, "Co15": 2.01, "sizes on the other Co": "2.41 to 2.64"}, "gap_eV": {"r²SCAN+rVV10": 0.09, "HSE06-D3(BJ)": 0.94}, "band_edges_from_the_vacuum_eV": {"HSE06-D3(BJ)": {"highest_filled": -4.67, "lowest_empty": -3.73}}, "dipole_e_Å": 0.33, "positions_Å": "Co15 14.39 10.14 13.72; Cl44 14.71 9.77 11.35; Cl45 13.94 7.68 13.85; Cl59 16.92 9.63 13.84; C71 14.87 11.96 14.27; C72 15.32 12.05 15.72; H73 14.05 12.64 14.06; H74 15.67 12.22 13.55; H75 15.58 13.08 15.97; H76 16.19 11.43 15.93; H77 14.52 11.75 16.40; C78 12.51 10.54 13.98; C79 12.04 10.53 15.42; H80 12.06 9.75 13.37; H81 12.30 11.49 13.48; H82 12.32 9.62 15.95; H83 10.95 10.59 15.45; H84 12.43 11.39 15.97"}, {"state": "C₂H₆", "formula": "C₂H₆", "bonded_neighbours_Å": {"H1": "C2 1.09"}, "bader_charges_e": {"H1": -0.02, "C2": 0.06}}, {"state": "HCl", "formula": "HCl", "bonded_neighbours_Å": {"H1": "Cl2 1.28"}, "bader_charges_e": {"H1": 0.29, "Cl2": -0.29}}, {"state": "the surface without its Co atom and 2 Cl", "formula": "Co₂₃Cl₄₆", "other_starts_relaxed_by_dft_lie_higher_by_eV": [0.93], "bonded_neighbours_Å": {"Cl43": "Co7 2.34, Co23 2.34", "Cl59": "Co10 2.22, Co23 2.44", "Cl60": "Co16 2.22, Co7 2.44", "Co23": "Cl43 2.34, Cl53 2.43, Cl59 2.44, Cl56 2.50, Cl50 2.50, Cl48 2.52", "Co7": "Cl43 2.34, Cl53 2.43, Cl60 2.44, Cl45 2.50, Cl32 2.51, Cl30 2.52", "Co10": "Cl59 2.22, Cl58 2.27, Cl57 2.29, Cl56 2.29", "Co16": "Cl60 2.22, Cl61 2.27, Cl47 2.29, Cl45 2.29"}, "moments_muB": {"cell": 69.0, "sizes on the other Co": "2.60 to 2.64"}, "gap_eV": {"r²SCAN+rVV10": 1.39, "HSE06-D3(BJ)": 3.7}, "dipole_e_Å": 0.09, "positions_Å": "Co7 14.15 7.48 11.44; Co10 18.08 11.65 13.58; Co16 11.62 7.37 13.58; Co23 16.99 9.37 11.44; Cl43 14.69 9.75 11.33; Cl59 17.01 9.72 13.85; Cl60 13.81 7.60 13.85"}, {"state": "Co(C₂H₅)₂", "formula": "CoC₄H₁₀", "other_starts_relaxed_by_dft_lie_higher_by_eV": [0.25, 0.29], "bonded_neighbours_Å": {"Co1": "H6 1.66, H14 1.66, C2 1.90, C9 1.90, C3 2.10, C10 2.10"}, "bader_charges_e": {"Co1": 0.65, "C2": -0.19, "C9": -0.19}, "moments_muB": {"molecule": 1.0, "Co1": 1.12}, "homo_lumo_gap_eV": {"r²SCAN+rVV10": 2.08, "HSE06-D3(BJ)": 4.16}, "positions_Å": "Co1 7.83 8.97 8.90; C2 8.22 9.57 10.66; C3 7.72 10.78 9.95; H4 7.59 9.19 11.46; H5 9.27 9.59 10.95; H6 7.42 10.57 8.80; H7 8.44 11.59 9.81; H8 6.78 11.19 10.32; C9 8.20 7.12 8.71; C10 7.70 7.54 7.37; H11 9.25 6.83 8.76; H12 7.57 6.43 9.27; H13 8.42 7.48 6.56; H14 7.41 8.71 7.32; H15 6.75 7.09 7.06"}, {"state": "CoCl₂", "formula": "CoCl₂", "bonded_neighbours_Å": {"Co1": "Cl2 2.06, Cl3 2.06"}, "bader_charges_e": {"Co1": 1.06, "Cl3": -0.53}, "moments_muB": {"molecule": 3.0, "Co1": 2.58, "Cl2": 0.21, "Cl3": 0.21}}]}, "notes_on_the_results": {"doubts": ["In the surface with 1 C₂H₅ on its Co atom and 1 Cl fewer the gap has closed, or nearly, so electrons have probably moved in a way that this functional and cell describe poorly.", "In the surface with 2 C₂H₅ on its Co atom and 2 Cl fewer the gap has closed, or nearly, so electrons have probably moved in a way that this functional and cell describe poorly."]}, "run_times": ["r²SCAN+rVV10 relaxation in our DFT code, with the learned potential PET-MAD choosing the steps, 20 runs (69 to 84 atoms): 333 to 3,316 s each on 16 vCPUs (AMD EPYC, Intel Xeon).", "r²SCAN+rVV10 single point in our DFT code, with a search for lower electronic states, 20 runs (69 to 84 atoms): 234 to 2,111 s each on 16 vCPUs (AMD EPYC, Intel Xeon, Intel Xeon Platinum 8488C).", "search for low forms with the learned potential PET-MAD and D3(BJ), 9 runs (69 to 84 atoms): 594 to 1,533 s each on 16 vCPUs (AMD EPYC, Intel Xeon).", "search for low forms with the learned potential PET-MAD and D3(BJ) (72 atoms): 906 s on 32 vCPUs (Intel Xeon).", "rev-vdW-DF2 single point in our DFT code, with a search for lower electronic states, 5 runs (69 to 84 atoms): 100 to 218 s each on 16 vCPUs (AMD EPYC).", "RPBE single point in our DFT code, with a search for lower electronic states, 5 runs (69 to 84 atoms): 73 to 152 s each on 16 vCPUs (AMD EPYC).", "HSE06-D3(BJ) single point in our DFT code, with a search for lower electronic states, 3 runs (69 to 84 atoms): 38 to 59 s each on one H100.", "ωB97M-V single point in our DFT code, with a search for lower electronic states, 3 runs (69 to 72 atoms): 124 to 126 s each on one H200.", "anneals by molecular dynamics, and relaxations with a learned potential, and not DFT, 4 runs (69 to 84 atoms): 102 to 115 s each on one shared H100.", "HSE06-D3(BJ) single point in our DFT code, with a search for lower electronic states, 2 runs (69 to 78 atoms): 52 to 67 s each on one H200.", "search for a molecule's low forms with the learned potential OrbMol-v2, 4 runs (2 to 15 atoms): 9 to 133 s each on 8 vCPUs (AMD EPYC, Intel Xeon).", "r²SCAN+rVV10 relaxation of a molecule in our DFT code, with the learned potential OrbMol-v2 choosing the steps, 6 runs (2 to 15 atoms): 13 to 484 s each on 16 vCPUs (AMD EPYC, Intel Xeon).", "r²SCAN+rVV10 single point of a molecule in our DFT code, with a search for lower electronic states, 3 runs (2 to 8 atoms): 37 to 79 s each on 8 vCPUs (AMD EPYC).", "rev-vdW-DF2 single point of a molecule in our DFT code, with a search for lower electronic states, 3 runs (2 to 8 atoms): 21 to 40 s each on 8 vCPUs (AMD EPYC).", "RPBE single point of a molecule in our DFT code, with a search for lower electronic states, 3 runs (2 to 8 atoms): 9 to 25 s each on 8 vCPUs (AMD EPYC).", "HSE06-D3(BJ) single point of a molecule in our DFT code, with a search for lower electronic states, 2 runs (2 to 8 atoms): 17 to 24 s each on 8 vCPUs (AMD EPYC).", "ωB97M-V single point of a molecule in our DFT code, with a search for lower electronic states, 2 runs (2 to 8 atoms): 60 to 65 s each on 8 vCPUs (AMD EPYC).", "r²SCAN+rVV10 single point of a molecule in our DFT code, with a search for lower electronic states, 3 runs (15 atoms): 70 to 182 s each on 16 vCPUs (AMD EPYC, Intel Xeon, Intel Xeon Platinum 8488C).", "rev-vdW-DF2 single point of a molecule in our DFT code, with a search for lower electronic states (15 atoms): 326 s on 16 vCPUs (Intel Xeon).", "RPBE single point of a molecule in our DFT code, with a search for lower electronic states (15 atoms): 47 s on 16 vCPUs (Intel Xeon).", "HSE06-D3(BJ) single point of a molecule in our DFT code, with a search for lower electronic states (15 atoms): 69 s on 16 vCPUs (AMD EPYC).", "a run of our DFT code that needed more memory (15 atoms): 461 s on 16 vCPUs (Intel Xeon).", "ωB97M-V single point of a molecule in our DFT code, with a search for lower electronic states (15 atoms): 308 s on 32 vCPUs (AMD EPYC).", "HSE06-D3(BJ) single point of a molecule in our DFT code, with a search for lower electronic states (3 atoms): 17 s on one H200.", "ωB97M-V single point of a molecule in our DFT code, with a search for lower electronic states (3 atoms): 27 s on one H200.", "r²SCAN+rVV10 single point of the bulk crystal in our DFT code, with a search for lower electronic states (3 atoms): 8 s on 16 vCPUs (AMD EPYC).", "rev-vdW-DF2 single point of the bulk crystal in our DFT code, with a search for lower electronic states (3 atoms): 6 s on 16 vCPUs (AMD EPYC).", "RPBE single point of the bulk crystal in our DFT code, with a search for lower electronic states (3 atoms): 6 s on 16 vCPUs (AMD EPYC).", "HSE06-D3(BJ) single point of the bulk crystal in our DFT code, with a search for lower electronic states (3 atoms): 100 s on 16 vCPUs (AMD EPYC).", "ωB97M-V single point of the bulk crystal in our DFT code, with a search for lower electronic states (3 atoms): 30 s on one H200."]}